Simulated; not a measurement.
{"formula": "Na3BP2", "space_group": "P2_1/c", "property": "point defect", "of": {"defect": "interstitial B"}, "method": {"name": "HSE06 supercell at one k-point, with the atoms held where r²SCAN left them after a search in PBEsol, and corrected for its size", "program": "VASP 6.6.1, with our DFT code for the band gap and the permittivities, and pydefect 0.10.1 for the correction", "known_error": "This sort of defect wasn't checked systematically, but donors' levels deeper than 0.1 eV were 0.3 eV from measured ones on average, and anion vacancies' 0.5 eV; it binds localised holes less deeply than our study in r²SCAN, by up to 2 eV in the widest gaps."}, "notes": ["Each charge's spin was chosen at a k-point that splits degenerate levels, and in PBEsol unless another came close there, so a higher one may be the true one. Only its likeliest places were calculated, so a lower one may have been missed. Only the nearest neighbours are listed, so longer bonds may be left out.", "The remaining notes are on the crystal's structure and ground state.", "The gap in r²SCAN is typically 20 to 30% too narrow, by our tests."], "caution": "Some of these results are doubtful; see the notes after them.", "structure": {"cell": {"a": 6.97, "b": 9.227, "c": 9.112, "beta": 110.91}, "sites": [["Na", "4e", 0.2226, 0.0258, 0.3898], ["Na", "4e", 0.2417, 0.0676, 0.9761], ["Na", "4e", 0.2628, 0.7144, 0.1823], ["B", "4e", 0.226, 0.1715, 0.6821], ["P", "4e", 0.002, 0.7241, 0.3644], ["P", "4e", 0.4475, 0.0605, 0.732]], "relaxed_in": "r²SCAN", "starting_structure": "a measured one from the Crystallography Open Database"}, "values": {"host_band_gap_eV": 2.61, "stable_charges": [3, 1, -1, -2, -3], "further_charges_may_be_stable": true, "transition_levels": [{"charges": "+3/+1", "above_valence_band_eV": 0.2, "below_conduction_band_eV": 2.41}, {"charges": "+1/-1", "above_valence_band_eV": 1.22, "below_conduction_band_eV": 1.38}, {"charges": "-1/-2", "above_valence_band_eV": 2.34, "below_conduction_band_eV": 0.27}, {"charges": "-2/-3", "above_valence_band_eV": 2.61, "below_conduction_band_eV": 0.0}]}, "ground_state": {"method": "r²SCAN", "program": "our DFT code", "energy_above_hull_meV_per_atom": 6, "magnetic_order": "none"}, "notes_on_the_results": {"notes": ["Charges from +3 to −3 were calculated, in a supercell of 72 atoms whose images lie 11.6 Å apart. There, at one mean-value k-point, away from Γ, VASP relaxed about 48 defect structures with PBEsol, and then, with r²SCAN, the best at each charge that the defect held. A relaxation stops, often at its first step in the second functional, once it is predicted to gain under 4 meV more in the first or 8 meV in the second, and that gain is counted. One that runs out of steps may have up to 50 meV left. The size correction (after Kumagai and Oba) uses a static permittivity of 7.0 to 12.3 by axis.", "VASP then ran HSE06 on nine of the defect's structures and on the perfect cell, with the atoms held. Those are the states that were stable in r²SCAN or might become so, and the hybrid hasn't tested any other charge. The valence-band top is the perfect cell's highest level, moved by r²SCAN's step from its k-point to the true top, and the gap of 2.6 eV is HSE06's by our DFT code.", "As the Fermi level rises through the gap, the defect's charge goes from +3 to +1, then −1, then −2, then −3. (+3/+1) lies 0.20 eV above the valence-band top and 2.41 eV below the conduction-band bottom. It takes more than one electron at once, but there the charge +2 lies 0.05 eV higher, so near that a negative U isn't shown. (+1/−1) lies 1.22 eV above the valence-band top and 1.38 eV below the conduction-band bottom. It takes more than one electron at once (negative U), and there the charge 0 lies 0.16 eV higher. (−1/−2) lies 2.34 eV above the valence-band top and 0.27 eV below the conduction-band bottom. (−2/−3) lies 2.61 eV above the valence-band top and 0.00 eV below the conduction-band bottom.", "Counting from the valence-band top, the study from r²SCAN's energies, in the same gap, has (+3/+2) at 0.04 eV; (+2/+1) at 0.17 eV; (+1/0) unsettled at 1.06 eV; (0/−1) at 1.34 eV; (−1/−2) at 2.23 eV; (−2/−3) at 2.61 eV. That study's energy at a charge of 0 isn't plain r²SCAN's, whose self-interaction tends to spread a carrier. The trapped hole's energy is taken from its orbital, as calculated in the same structure without that carrier.", "At a charge of +3, it has 4 P at 2.06 to 2.10 Å, and 2 P atoms have moved 1.1 to 1.2 Å towards it. At a charge of +1, it has 1 B at 1.63 Å and 2 P at 1.85 to 1.95 Å. At a charge of −1, it has 2 B at 1.67 Å and 1 P at 1.91 Å, and one B atom has moved 1.0 Å towards it. At a charge of −2, with one unpaired electron and 44% of the atoms' spin on one B, it has 2 B at 1.59 to 1.69 Å, and one B atom has moved 1.1 Å towards it. At a charge of −3, it has 2 B at 1.56 to 1.64 Å, and one B atom has moved 1.1 Å towards it.", "With self-interaction taken out, the study in r²SCAN traps a hole 1.34 eV from the valence-band top, at a charge of 0. Methods can differ by half an eV or more on such a carrier, even on one structure.", "Where this defect's charge is +3, an atom has left its site, or a carrier lies some way off, so the defect has no clear centre. The size correction's point charge is then put at whichever of several places, among the defect's parts, makes the correction largest. One point charge describes so extended a defect only roughly, so that energy and its levels are less sure.", "That near the valence-band top, and at so high a charge, (+3/+1) may not lie in the gap at all, given the error of the correction for the cell's size. That near the conduction-band bottom, and at so high a charge, (−1/−2) and (−2/−3) may not lie in the gap at all, given the error of the correction for the cell's size.", "In the study in r²SCAN, the last electron at a charge of −3 is bound hardly more deeply, if at all, than one that traps itself in the perfect crystal, which gains perhaps 0.22 eV with its self-interaction avoided. So it may belong or pass to the host, and that charge may not be stable. HSE06 often makes so wide a gap too narrow, by a few tenths of an eV or, in the widest, by over 2 eV, so levels may lie further from one edge or both than is given, and one just inside the true gap may be missed.", "The search started with this B in the crystal's open spaces, in a bond, and sharing a site with an atom of each element, though the outermost charges may have begun only in the open spaces. Where that left a charge with several likely forms, r²SCAN relaxed each, and chose among them. At 0 the hybrid was also run on a form or spin that lay a little higher, and took the lower by its own energies. A lower form that none of the starts leads to isn't ruled out.", "The remaining notes are on the crystal's structure and ground state.", "An estimate puts this formula's other structure higher. It rests on a stored DFT result in our DFT code's r²SCAN+rVV10, shifted by a fit to the scale of our DFT code's r²SCAN. Only the shift depends on a structure that a learned potential relaxed."]}, "run_times": {"this_property": ["Our DFT code, r²SCAN single point (24 atoms, 20 k-points): 23 s on 4 vCPUs (AMD EPYC 7R43).", "Our DFT code, HSE06 single point with band energies (24 atoms, 20 k-points, bands at 4 k-points): 3.0 min on 32 vCPUs (Intel Xeon).", "Our DFT code, r²SCAN single point with band energies (24 atoms, 40 k-points, bands at 4 k-points): 9 s on 16 vCPUs (AMD EPYC).", "Our DFT code, r²SCAN DFPT Γ-point phonons, permittivity and Born charges with their ground state (24 atoms, 24 k-points, further k-points of its own for the field's response): 60 s on 16 vCPUs (AMD EPYC).", "pydefect, finite-size charge corrections, 65 runs: 2 to 4 s each on 4 vCPUs, summing to 2.9 min.", "Its runs, timed or not, include those on the perfect crystal, and the semilocal search for the defect's structures."]}}